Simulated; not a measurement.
{"material": "amorphous SiO₂/largely crystalline HfO₂ with an oxide layer of 50% B and 50% Sr", "family": "dipole layers between amorphous silica and largely crystalline hafnia", "design": {"dopant": "B", "codopant": "Sr", "share": 50}, "added_cations_1e14_per_cm2": {"B": 3.63, "Sr": 3.63}, "method": "Learned potentials made this structure. NEP89 quenched the two films, and PET-MAD relaxed them, and then, with every mass set to 25 u, melted the middle of the stack at 5000 K, held it at 3200 K for 4.5 ps, cooled it to 1400 K in 9 ps and then to 100 K, and relaxed it. r²SCAN at 500 eV (PAW, Γ point, dipole correction) then relaxed it for up to 12 steps, towards 0.12 eV/Å. Atoms tagged 0 stayed where the potentials put them, and those tagged 2 moved as one body. The undoped stacks' and crystalline oxides' values were calculated beforehand in the DFT code, with the same PAW files. A threshold shift is the vacuum step of a blank, which is the same stack with a layer of HfO₂, less this stack's.", "check_against_measurements": "This method missed its check: for six elements, differences between mean shifts were 0.32 V off, where 0.25 was allowed and predicting no change gives 0.44. That supports a large change's direction, and not its size. The other quantities are unchecked. No measured shift was compared for B. Measured with Sr alone, in other stacks: the most negative of five caps of unknown dose (Kirsch et al., Applied Physics Letters, 2008), whose shifts were 0.25 to 0.6 V in size (Sivasubramani et al., VLSI Symposium 2007).", "limits": "There is no silicon channel, gate metal or fixed charge, and the layer was put at the interface by hand. The potentials have no explicit long-range electrostatics. PET-MAD's energies favour large dipoles more than r²SCAN's do, so it probably exaggerates differences between layers. The slab's free faces can set its gap. The melt's height is fixed by an assumed volume for each oxide, which the added thickness mostly repeats.", "note": "This is one small glass. Its step scatters from glass to glass by 0.6 to 1.2 V, depending on the layer, so only the mean of many is a prediction. A state's shares are as the DFT code divides it among the atoms, and another division would give other shares.", "zero_of_the_shifts": "The blank only adds HfO₂ to HfO₂, which should shift nothing, yet its vacuum step lies 0.26 ± 0.05 V from that of the stack with no layer, for an unknown cause. So the zero of these shifts is unsure by about that much, and those from the blank were mostly more negative than the measured ones.", "threshold_shift_of_all_cells_V": {"mean": -0.779, "standard_error": 0.09, "cells": 127, "mean_from_the_stack_with_no_layer": -0.516}, "r2SCAN": {"vacuum_step_hafnia_less_silica_eV": -1.56, "slab_gap_eV": 3.644, "highest_filled_state_shares": {"O": 0.94, "Si": 0.04, "Hf": 0.0, "B": 0.0, "Sr": 0.01}, "lowest_empty_state_shares": {"O": 0.4, "Si": 0.0, "Hf": 0.6, "B": 0.0, "Sr": 0.0}, "threshold_shift_V": -0.13, "largest_force_left_eV_per_angstrom": 0.119, "dopants": {"B": {"effective_coordination_number": 2.98, "oxygen_bond_angstrom": 1.37, "share_of_its_oxygens_on_Si": 0.0, "share_of_its_oxygens_on_Hf": 0.82}, "Sr": {"effective_coordination_number": 5.14, "oxygen_bond_angstrom": 2.575, "share_of_its_oxygens_on_Si": 0.47, "share_of_its_oxygens_on_Hf": 0.53}}, "Si_O_Si_bridges": 46, "oxygens_on_one_Si": 4, "O_O_bonds": 0}, "structure_from_the_learned_potentials": {"cell_angstrom": [10.5, 10.5, 29.0], "elements": "O O O O O O O O O Si O O Si Si O Si Si Si O O O O O O O Si O O O O O Si O O O O O O O O O O Si Si Si O Si O O O Si O O O Si Si O O Si Si Si O Si O Si Si O O Si O Si Si O Hf O O O O O O O Hf Hf O O O Hf Hf O Hf O O O Hf Hf O Hf O O O Hf O O O O O O Hf O O O O Hf O O Hf O Hf Hf O O O O Hf O Hf O O O O O Hf O Hf Hf O Hf Hf O Hf O Hf O O O B O Sr Sr O Sr O O B B O O B O O Sr O", "tags": "100100010010101110101101110110001101111000110010000000101110111110110000222121121221112121122211111112121211212221111122122112111222221221222122111111111111111111", "positions_angstrom": [[2.261, 1.982, 10.435], [7.977, 2.748, 6.92], [0.426, 9.484, 7.502], [1.852, 0.039, 12.111], [2.584, 2.646, 5.793], [4.185, 0.449, 6.254], [9.515, 9.741, 5.316], [1.557, 5.86, 9.893], [2.039, 4.202, 7.819], [7.746, 1.691, 8.116], [10.259, 1.437, 10.844], [6.371, 1.012, 7.659], [2.8, 0.89, 9.389], [0.568, 9.525, 5.876], [5.662, 4.649, 12.922], [5.302, 5.032, 9.772], [1.344, 6.375, 11.41], [9.56, 9.828, 8.29], [6.616, 9.606, 10.281], [1.297, 8.131, 5.379], [8.501, 6.256, 10.125], [4.416, 0.78, 9.57], [8.597, 4.931, 5.679], [8.315, 8.316, 11.841], [7.77, 2.104, 9.701], [2.19, 3.841, 13.101], [0.085, 3.268, 6.291], [7.683, 6.051, 12.643], [5.644, 6.229, 10.855], [8.351, 9.051, 7.535], [9.152, 0.88, 8.12], [5.559, 10.349, 6.912], [3.586, 3.088, 12.835], [10.306, 6.485, 11.927], [2.138, 6.81, 7.554], [2.15, 9.902, 9.689], [9.39, 9.411, 9.837], [5.922, 2.034, 12.699], [2.089, 5.276, 12.328], [9.245, 4.48, 8.262], [2.243, 1.184, 7.945], [7.773, 6.522, 7.63], [8.74, 6.75, 11.634], [2.51, 9.336, 11.163], [9.147, 3.828, 6.754], [1.614, 5.299, 5.496], [5.079, 3.279, 12.216], [8.038, 7.598, 5.293], [1.598, 0.23, 5.543], [6.657, 4.666, 8.889], [1.607, 3.85, 6.3], [4.051, 5.562, 8.812], [10.165, 6.702, 6.659], [6.602, 9.758, 5.772], [8.68, 1.918, 11.089], [1.216, 6.734, 6.219], [1.113, 2.683, 12.695], [5.338, 7.306, 13.387], [5.111, 9.799, 9.716], [2.69, 1.112, 6.376], [5.996, 6.188, 12.479], [1.983, 7.876, 11.583], [8.149, 9.583, 10.869], [4.184, 9.216, 11.009], [1.192, 1.514, 11.573], [8.066, 5.465, 8.81], [4.913, 3.7, 10.625], [8.158, 0.444, 11.737], [8.619, 6.443, 6.257], [5.19, 9.317, 8.144], [2.451, 5.576, 8.567], [8.099, 9.102, 5.923], [5.571, 3.912, 21.89], [4.101, 7.413, 23.277], [2.806, 2.166, 23.652], [10.432, 4.205, 18.109], [5.248, 9.162, 23.703], [7.384, 10.021, 15.209], [1.28, 6.27, 16.195], [8.101, 3.914, 21.7], [2.494, 3.872, 17.489], [6.688, 5.662, 22.18], [1.437, 2.165, 22.177], [2.609, 0.631, 18.576], [6.336, 5.636, 20.096], [1.484, 9.202, 20.132], [1.438, 9.164, 22.175], [2.58, 3.889, 19.408], [10.499, 2.162, 23.704], [4.082, 0.466, 19.717], [9.412, 5.727, 19.994], [2.806, 9.167, 23.65], [2.805, 5.668, 23.651], [4.101, 0.412, 23.28], [9.652, 3.714, 19.841], [5.539, 3.492, 17.514], [6.029, 3.741, 19.402], [10.053, 7.037, 17.718], [4.708, 0.182, 15.436], [5.652, 0.354, 18.484], [5.672, 7.414, 19.061], [2.851, 7.414, 21.692], [4.066, 6.2, 18.919], [5.246, 5.662, 23.702], [4.226, 8.826, 19.691], [8.056, 5.665, 23.656], [6.795, 2.038, 20.146], [8.908, 7.61, 19.646], [0.321, 3.915, 21.89], [6.991, 8.969, 20.027], [0.322, 7.415, 21.889], [10.5, 9.164, 23.703], [9.352, 7.414, 23.282], [0.234, 0.376, 17.27], [5.325, 8.065, 17.145], [8.656, 5.379, 17.445], [9.408, 1.641, 19.513], [5.889, 9.899, 16.706], [4.1, 3.912, 23.28], [8.101, 0.414, 21.698], [9.482, 9.561, 19.474], [8.057, 2.166, 23.657], [8.103, 7.413, 21.698], [0.618, 0.389, 19.178], [1.726, 5.648, 20.069], [6.688, 2.164, 22.182], [4.201, 2.671, 19.73], [7.892, 0.13, 17.348], [4.846, 4.431, 15.504], [2.851, 0.414, 21.694], [5.573, 0.414, 21.89], [9.354, 0.412, 23.281], [0.322, 0.414, 21.886], [1.436, 5.666, 22.176], [0.853, 4.23, 16.236], [5.248, 2.163, 23.707], [6.689, 9.164, 22.18], [7.816, 0.356, 19.404], [5.575, 7.413, 21.889], [9.351, 3.913, 23.284], [8.057, 9.166, 23.655], [2.604, 7.514, 19.534], [2.848, 3.914, 21.696], [10.498, 5.664, 23.705], [0.777, 2.207, 15.853], [8.262, 0.192, 16.005], [8.613, 3.167, 12.014], [3.829, 6.56, 15.461], [5.885, 10.186, 13.233], [7.598, 7.07, 18.281], [7.823, 3.817, 14.06], [1.786, 7.881, 17.785], [2.13, 4.199, 14.65], [0.846, 7.075, 17.209], [5.772, 4.377, 16.463], [9.25, 1.011, 15.537], [6.928, 5.112, 16.405], [10.458, 1.213, 16.24], [1.233, 2.464, 20.022], [9.456, 4.704, 15.735], [3.59, 2.323, 15.924], [7.955, 3.902, 18.691]]}, "structure_after_r2SCAN": {"cell_angstrom": [10.5, 10.5, 29.0], "elements": "O O O O O O O O O Si O O Si Si O Si Si Si O O O O O O O Si O O O O O Si O O O O O O O O O O Si Si Si O Si O O O Si O O O Si Si O O Si Si Si O Si O Si Si O O Si O Si Si O Hf O O O O O O O Hf Hf O O O Hf Hf O Hf O O O Hf Hf O Hf O O O Hf O O O O O O Hf O O O O Hf O O Hf O Hf Hf O O O O Hf O Hf O O O O O Hf O Hf Hf O Hf Hf O Hf O Hf O O O B O Sr Sr O Sr O O B B O O B O O Sr O", "tags": "100100010010101110101101110110001101111000110010000000101110111110110000222121121221112121122211111112121211212221111122122112111222221221222122111111111111111111", "positions_angstrom": [[2.211, 1.923, 10.416], [7.977, 2.748, 6.92], [0.426, 9.484, 7.502], [1.818, -0.023, 12.09], [2.584, 2.646, 5.793], [4.185, 0.449, 6.254], [9.515, 9.741, 5.316], [1.569, 5.814, 9.912], [2.039, 4.202, 7.819], [7.746, 1.691, 8.116], [10.222, 1.372, 10.814], [6.371, 1.012, 7.659], [2.786, 0.844, 9.385], [0.568, 9.525, 5.876], [5.666, 4.513, 12.86], [5.295, 5.002, 9.756], [1.328, 6.318, 11.43], [9.56, 9.828, 8.29], [6.604, 9.557, 10.283], [1.297, 8.131, 5.379], [8.489, 6.242, 10.13], [4.4, 0.746, 9.587], [8.597, 4.931, 5.679], [8.285, 8.272, 11.844], [7.749, 2.075, 9.702], [2.173, 3.735, 13.068], [0.085, 3.268, 6.291], [7.661, 5.987, 12.647], [5.623, 6.173, 10.867], [8.351, 9.051, 7.535], [9.152, 0.88, 8.12], [5.559, 10.349, 6.912], [3.546, 3.011, 12.684], [10.285, 6.448, 11.931], [2.138, 6.81, 7.554], [2.152, 9.846, 9.671], [9.381, 9.372, 9.827], [5.849, 1.883, 12.607], [2.034, 5.222, 12.39], [9.245, 4.48, 8.262], [2.243, 1.184, 7.945], [7.773, 6.522, 7.63], [8.716, 6.705, 11.648], [2.496, 9.279, 11.152], [9.147, 3.828, 6.754], [1.614, 5.299, 5.496], [5.059, 3.165, 12.126], [8.038, 7.598, 5.293], [1.598, 0.23, 5.543], [6.657, 4.666, 8.889], [1.607, 3.85, 6.3], [4.051, 5.562, 8.812], [10.165, 6.702, 6.659], [6.602, 9.758, 5.772], [8.654, 1.865, 11.085], [1.216, 6.734, 6.219], [1.064, 2.61, 12.668], [5.294, 7.13, 13.438], [5.101, 9.772, 9.72], [2.69, 1.112, 6.376], [5.974, 6.071, 12.48], [1.972, 7.82, 11.579], [8.142, 9.536, 10.858], [4.173, 9.16, 10.998], [1.149, 1.445, 11.549], [8.066, 5.465, 8.81], [4.913, 3.637, 10.55], [8.143, 0.39, 11.731], [8.619, 6.443, 6.257], [5.19, 9.317, 8.144], [2.451, 5.576, 8.567], [8.099, 9.102, 5.923], [5.612, 3.474, 21.853], [4.142, 6.974, 23.24], [2.847, 1.727, 23.615], [10.459, 3.777, 18.079], [5.289, 8.724, 23.666], [7.456, 9.651, 15.138], [1.303, 5.862, 16.214], [8.142, 3.475, 21.663], [2.52, 3.445, 17.455], [6.729, 5.224, 22.144], [1.478, 1.727, 22.14], [2.67, 0.191, 18.573], [6.323, 5.207, 20.05], [1.52, 8.76, 20.104], [1.479, 8.726, 22.138], [2.618, 3.44, 19.368], [10.54, 1.724, 23.667], [4.151, 0.035, 19.693], [9.414, 5.297, 19.926], [2.848, 8.729, 23.613], [2.846, 5.23, 23.614], [4.142, -0.026, 23.243], [9.68, 3.282, 19.809], [5.534, 3.085, 17.481], [6.077, 3.311, 19.356], [10.082, 6.643, 17.717], [4.784, -0.143, 15.395], [5.712, -0.086, 18.44], [5.705, 7.011, 18.98], [2.892, 6.976, 21.656], [4.098, 5.822, 18.777], [5.287, 5.223, 23.666], [4.273, 8.396, 19.683], [8.097, 5.227, 23.62], [6.825, 1.596, 20.109], [8.935, 7.207, 19.624], [0.362, 3.476, 21.854], [7.046, 8.534, 19.99], [0.363, 6.976, 21.853], [10.541, 8.726, 23.666], [9.393, 6.975, 23.246], [0.314, 0.008, 17.236], [5.38, 7.699, 17.078], [8.69, 4.977, 17.454], [9.446, 1.213, 19.475], [5.961, 9.521, 16.628], [4.141, 3.473, 23.244], [8.142, -0.024, 21.661], [9.531, 9.143, 19.412], [8.098, 1.728, 23.621], [8.144, 6.974, 21.662], [0.664, -0.04, 19.143], [1.786, 5.218, 20.029], [6.73, 1.726, 22.146], [4.242, 2.246, 19.699], [7.958, -0.244, 17.286], [4.916, 4.028, 15.435], [2.892, -0.024, 21.657], [5.614, -0.024, 21.854], [9.395, -0.026, 23.244], [0.364, -0.024, 21.85], [1.477, 5.227, 22.14], [0.873, 3.833, 16.21], [5.289, 1.725, 23.67], [6.73, 8.725, 22.143], [7.855, -0.064, 19.35], [5.616, 6.975, 21.853], [9.392, 3.475, 23.247], [8.098, 8.728, 23.619], [2.646, 7.088, 19.491], [2.89, 3.476, 21.659], [10.539, 5.226, 23.668], [0.873, 1.81, 15.776], [8.341, -0.192, 15.94], [8.587, 3.104, 12.018], [3.842, 6.184, 15.506], [5.93, 10.01, 13.186], [7.634, 6.66, 18.256], [7.747, 3.694, 14.058], [1.815, 7.512, 17.757], [2.187, 3.953, 14.646], [0.869, 6.689, 17.207], [5.795, 3.974, 16.441], [9.35, 0.599, 15.48], [6.944, 4.722, 16.429], [10.543, 0.818, 16.183], [1.27, 2.031, 19.984], [9.479, 4.325, 15.726], [3.609, 1.966, 15.835], [7.987, 3.458, 18.662]]}, "run_times": ["melt and quench of 2 cells with the learned potential PET-MAD, 64 runs (162 atoms): 2,868 to 6,389 s each on 4 vCPUs (AMD EPYC).", "r²SCAN relaxation, 128 runs (162 atoms): 114 to 1,656 s each on 16 vCPUs (AMD EPYC, Intel Xeon).", "HSE06 single point, 4 runs (162 atoms): 556 to 766 s each on 16 vCPUs (AMD EPYC, Intel Xeon)."]}